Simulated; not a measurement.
{"formula": "BaPtV2O8", "space_group": "P-3", "property": "relaxed structure and formation energy", "method": {"name": "r²SCAN", "program": "dft", "known_error": "On oxides and halides in our tests, it missed measured formation enthalpies by 0.07 eV per atom and volumes by 1% on average. Its competing phases and elements may have used any of our builds. Put on one zero, their energies agreed within 0.13 meV per atom in nine of ten, but about one magnetic run in fifty ended in another state."}, "notes": ["A learned potential took the relaxation's first steps, and DFT finished it. No distortion of lower symmetry was looked for, except any that an order of spins or orbitals brings, so the crystal may be unstable against one.", "The values with spin–orbit coupling rest on a further run, with no atom moved. All the others leave it out.", "The hull is built from a list of measured and predicted phases of these elements, in the same method. Most of those were relaxed by a learned potential and then loosely by DFT, which in a few left the potential's cell as it was.", "In our tests the cohesive energies of 22 transition metals missed by 0.4 eV per atom on average, and a compound carries its elements' errors in proportion.", "A label such as O1 counts that element's sites, in the structure's order.", "The formation energy is relative to bcc Ba, fcc Pt, bcc V and O₂ molecules.", "Our list of phases has no other structure of this formula, so none was compared.", "In our tests on thirteen oxides of pentavalent V, the gap in r²SCAN was from 13% narrower than the measured one to 30% wider, and more often wider.", "With spin–orbit coupling a gap in r²SCAN is usually too narrow, so it needn't be nearer the real one than the gap without."], "structure": {"cell": {"a": 5.182, "c": 7.446}, "sites": [["Ba", "1a", 0, 0, 0], ["Pt", "1b", 0, 0, 0.5], ["V", "2d", "1/3", "2/3", 0.2747], ["O", "2d", "1/3", "2/3", 0.0525], ["O", "6g", 0.0439, 0.3184, 0.3352]], "relaxed_in": "r²SCAN", "before_relaxation": {"source": "a calculated one from the Alexandria database", "space_group": "P-3", "cell": {"a": 5.293, "c": 7.57}, "sites": [["Ba", "1a", 0, 0, 0], ["Pt", "1b", 0, 0, 0.5], ["V", "2d", "1/3", "2/3", 0.2757], ["O", "2d", "1/3", "2/3", 0.0526], ["O", "6g", 0.0479, 0.3163, 0.3348]]}}, "values": {"formation_energy_eV_per_atom": -2.277, "energy_above_hull_meV_per_atom": 12, "cohesive_energy_eV_per_atom": 5.59, "band_gap_eV": 2.39, "gap_is_direct": false, "least_direct_gap_eV": 2.45, "density_g_per_cm3": 5.39, "volume_Å3_per_atom": 14.43, "magnetic_order": "none", "formation_energy_with_spin_orbit_eV_per_atom": -2.286, "band_gap_with_spin_orbit_eV": 2.25, "least_direct_gap_with_spin_orbit_eV": 2.31, "dimensions_of_bonding": 3, "is_polar": false, "nearest_neighbours_Å": {"V–O": 1.65, "Pt–O": 1.98, "Ba–O": 2.94}, "neighbours": {"Ba": "12 O (6 at 2.94 and 6 at 3.02 Å) [distorted BaO₁₂ cuboctahedron]", "Pt": "6 O at 1.98 Å [PtO₆ octahedron, angles 86 to 94°]", "V": "4 O (1 at 1.65 and 3 at 1.73 Å) [VO₄ tetrahedron, angles 105 to 113°]", "O1": "1 V at 1.65 Å and 3 Ba at 3.02 Å", "O2": "1 V at 1.73 Å, 1 Pt at 1.98 Å (V–O–Pt 135°) and 1 Ba at 2.94 Å"}, "shortest_distances_of_other_pairs_Å": {"Pt–V": 3.43, "Ba–V": 3.62, "Ba–Pt": 3.72}, "lowest_mixture_of_other_formulas": [{"formula": "BaV2O6", "space_group": "C222", "share_of_atoms": 0.75, "formation_energy_eV_per_atom": -2.843, "structure_is_from": "the Materials Project"}, {"formula": "PtO2", "space_group": "Pnnm", "share_of_atoms": 0.25, "formation_energy_eV_per_atom": -0.625, "structure_is_from": "the Materials Project"}], "energy_above_that_mixture_meV_per_atom": 12}, "notes_on_the_results": {"notes": ["Through its 12 O, Ba shares faces with 2 Pt, and edges with 6 Ba and 6 V. Through its 6 O, Pt shares faces with 2 Ba, and corners with 6 V. Through its 4 O, V shares edges with 3 Ba, and corners with 3 Pt.", "No moments survive from a start with parallel spins.", "The band gap is indirect, from a point near k = (0.51, −0.35, 0.4) to a point near k = (0.34, −0.13, 0.23). The least direct gap lies at a point near k = (0.38, −0.2, 0.36). Here k is in the reciprocal axes of the conventional cell."]}, "run_times": {"relaxation_and_ground_state": ["The learned potential PET-OMat, first guess at the structure, which DFT may not use (12 atoms): 10 s on 4 vCPUs (AMD EPYC).", "r²SCAN single point, 3 runs (12 atoms): from 4 s (36 k-points) to 11 s (245 k-points) on 4 vCPUs (AMD EPYC), summing to 26 s.", "r²SCAN relaxation (12 atoms, 48 k-points, 8 steps): 15 s on 4 vCPUs (AMD EPYC).", "r²SCAN single point with band energies, 3 runs (12 atoms, 48 k-points): from 13 s to 15 s (both of those: bands at 63 k-points) on 4 vCPUs (AMD EPYC), summing to 42 s.", "r²SCAN+SOC single point with band energies, 2 runs (12 atoms, 36 k-points): 6 s (bands at 12 k-points) and 9 s (with a search for the band edges over many further k-points) on 16 vCPUs (AMD EPYC).", "Together these used 10 vCPU-minutes."]}}